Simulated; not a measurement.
{"material": "Ga(010) on LaB₆(111) (calcium hexaboride structure)", "family": "metal films on borides", "design": {"metal": "Ga(010)", "substrate": "LaB6(111)"}, "interface": "Ga(010) on LaB₆(111) (calcium hexaboride structure)", "metal_structure": "α-gallium", "model": "A clean film on a clean face, at 0 K. It is strained to a common cell with at least six of its atoms to a layer, and never to a smaller one or a multiple of that, even where the two lattices match, so it usually meets the face at many different sites. The work of adhesion is the work to part them, or twice the metal's surface energy if that is less. The contact angle follows from it by the Young–Dupré equation.", "method": "r²SCAN+rVV10 with PAW at 450 eV, in the DFT code. The learned potential PET-MAD searched for the face's reconstruction and the film's placing, and DFT relaxed the lowest that it found, with the ceramic's lower half held and the film's outer layers rigid. There is no dipole correction. Each material's crystal and surface energy, and an insulator's band edges, were calculated once beforehand, and aren't among this design's timed runs.", "check_against_measurements": {"summary": "The work of adhesion was compared with published wetting, mostly read at second hand (Samsonov 1973, Passerone 2006 and 2007, and others). Nearly all is of liquid drops, whose works were divided by 0.78, the median ratio of the liquids' measured tensions to the calculated surface energies. On 18 pairs, changes were 1.21 J/m² off, against 1.36 for predicting none. All 18 were calculated to wet fully, though 13 were measured at over 90°, perhaps on oxidised faces. Each value is then twice the metal's surface energy, whatever the substrate. With one disputed pair, Cu on TiB₂, the method is no better than predicting no change. The height is unchecked. Those pairs are all on TiB₂, ZrB₂ and HfB₂, so the other borides are unchecked, as are films of Sb, Bi and compounds.", "properties": {"work of adhesion": {"bar": "missed, with an error in a change of 1.21 J/m² where at most 0.45 was allowed, and 55% of signs right where 80% were needed", "least_change_taken_as_resolved": "1.3 J/m²"}}}, "known_limit": "The work to part is the strained film's, while the metal's surface energy is the unstrained one. The contact angle, the cap on the work of adhesion and any interface energy therefore mix the two, and may be biased where the strain changes the film's area by over 5%, as it does in this cell. The size of that bias wasn't calculated.", "warnings": ["To fit the cell, the film is strained by over 7% in one direction, far more than a thick film would hold. The work to part is that strained film's, while the metal's surface energy, which sets the contact angle and caps the work of adhesion, is the unstrained one."], "caution": "Some of these results are doubtful; see the notes after them.", "work_of_adhesion_J_per_m2": 1.38, "work_to_part_J_per_m2": 1.38, "work_to_part_before_sides_relax_J_per_m2": 1.86, "work_to_part_by_PET_MAD_J_per_m2": 0.92, "given_back_as_sides_relax_J_per_m2": {"film": 0.12, "ceramic": 0.37}, "contact_angle_degrees": 88, "metal_surface_energy_J_per_m2": 1.32, "ceramic_surface_energy_mean_of_both_faces_J_per_m2": 1.83, "first_layer_above_highest_ceramic_atom_angstrom": 1.89, "first_layer_to_nearest_ceramic_atom": {"Ga–B": {"least_angstrom": 2.17, "mean_angstrom": 2.31, "film_atoms": 10, "film_atoms_near_the_least": 10, "near_means_within_angstrom": 0.35}, "Ga–La": {"least_angstrom": 3.12, "mean_angstrom": 3.38, "film_atoms": 10, "film_atoms_near_the_least": 7, "near_means_within_angstrom": 0.35}}, "in_the_top_angstrom_of_a_cell_of_the_bare_face": "6 B and 1 La", "area_angstrom2": 89.4, "film_principal_strains": [-0.0369, -0.0738], "angle_as_laid_between_film_shortest_in_plane_bond_and_face_shortest_repeat_degrees": 12.0, "k_mesh": [5, 2, 1], "crystals": ["LaB₆ is indexed in Pm-3m, with a = 4.147 Å, as DFT relaxed it. It started from the Crystallography Open Database's entry 2104747, which PET-MAD relaxed first.", "Ga is indexed in Cmce, with a = 4.461 Å, b = 7.564 Å, c = 4.491 Å, as DFT relaxed it."], "structure_relaxed_by_PET_MAD": {"cell_angstrom": [[5.864, 0.0, 0.0], [2.932, 15.236, 0.0], [0.0, 0.0, 30.374]], "elements": ["B", "B", "B", "B", "B", "B", "B", "B", "B", "La", "La", "La", "B", "B", "B", "B", "B", "B", "B", "B", "B", "B", "B", "B", "B", "B", "B", "B", "B", "B", "La", "La", "La", "B", "B", "B", "B", "B", "B", "B", "B", "B", "B", "B", "B", "B", "B", "B", "B", "B", "B", "La", "La", "La", "B", "B", "B", "B", "B", "B", "B", "B", "B", "B", "B", "B", "B", "B", "B", "B", "B", "B", "La", "La", "La", "B", "B", "B", "B", "B", "B", "B", "B", "B", "Ga", "Ga", "Ga", "Ga", "Ga", "Ga", "Ga", "Ga", "Ga", "Ga", "Ga", "Ga", "Ga", "Ga", "Ga", "Ga", "Ga", "Ga", "Ga", "Ga", "Ga", "Ga", "Ga", "Ga", "Ga", "Ga", "Ga", "Ga", "Ga", "Ga", "Ga", "Ga", "Ga", "Ga", "Ga", "Ga", "Ga", "Ga", "Ga", "Ga", "Ga", "Ga", "Ga", "Ga", "Ga", "Ga", "Ga", "Ga", "Ga", "Ga", "Ga", "Ga", "Ga", "Ga", "Ga", "Ga", "Ga", "Ga", "Ga", "Ga"], "positions_angstrom": [[3.741, 4.613, 5.5], [6.673, 9.692, 5.5], [3.741, 14.77, 5.5], [5.865, 0.933, 5.501], [2.933, 6.012, 5.501], [5.865, 11.091, 5.501], [2.125, 4.612, 5.502], [5.057, 9.691, 5.502], [7.989, 14.77, 5.502], [2.932, 1.693, 5.956], [5.864, 6.772, 5.956], [2.932, 11.85, 5.956], [4.993, 3.889, 6.272], [2.061, 8.968, 6.272], [4.993, 14.047, 6.272], [5.864, 2.379, 6.272], [2.932, 7.458, 6.272], [5.864, 12.537, 6.272], [0.872, 3.889, 6.273], [3.804, 8.968, 6.273], [6.736, 14.047, 6.273], [0.881, 2.876, 7.732], [3.814, 7.955, 7.732], [6.746, 13.034, 7.732], [5.864, 4.404, 7.731], [2.932, 9.483, 7.731], [5.864, 14.561, 7.731], [4.982, 2.877, 7.731], [2.05, 7.955, 7.731], [4.982, 13.034, 7.731], [2.934, 15.234, 8.316], [2.934, 5.076, 8.316], [5.866, 10.155, 8.316], [2.052, 2.201, 8.723], [4.984, 7.28, 8.723], [7.917, 12.358, 8.723], [2.932, 0.677, 8.723], [5.864, 5.756, 8.723], [2.932, 10.834, 8.723], [3.812, 2.201, 8.723], [6.744, 7.28, 8.723], [3.812, 12.358, 8.723], [3.808, 1.196, 10.169], [6.746, 6.26, 10.168], [3.808, 11.339, 10.169], [2.93, 2.718, 10.17], [5.863, 7.775, 10.164], [2.93, 12.868, 10.169], [2.054, 1.194, 10.164], [4.984, 6.257, 10.167], [7.921, 11.337, 10.169], [5.866, 3.378, 10.845], [2.937, 8.464, 10.808], [5.88, 13.548, 10.716], [4.983, 0.518, 11.162], [2.057, 5.598, 11.185], [4.986, 10.638, 11.148], [2.929, 4.074, 11.179], [5.862, 9.12, 11.151], [2.93, 14.238, 11.146], [0.879, 0.517, 11.152], [3.805, 5.596, 11.187], [6.745, 10.634, 11.145], [3.808, 4.558, 12.644], [6.743, 9.627, 12.604], [3.816, 14.731, 12.591], [5.875, 1.026, 12.615], [2.932, 6.107, 12.67], [5.868, 11.135, 12.593], [2.046, 4.562, 12.637], [4.99, 9.624, 12.604], [7.93, 14.741, 12.613], [2.919, 1.665, 13.012], [5.859, 6.692, 12.934], [2.97, 11.878, 13.058], [5.002, 3.912, 13.673], [2.08, 9.031, 13.609], [4.994, 13.986, 13.53], [5.888, 2.347, 13.687], [2.917, 7.509, 13.674], [5.879, 12.577, 13.357], [0.852, 3.926, 13.673], [3.793, 9.042, 13.644], [6.744, 13.984, 13.528], [10.318, 7.63, 15.516], [7.445, 4.58, 15.583], [13.386, 16.843, 15.586], [10.325, 13.847, 15.599], [7.406, 10.399, 15.492], [10.114, 10.226, 15.583], [7.24, 7.385, 15.561], [10.074, 4.291, 15.633], [10.019, 16.588, 15.58], [13.027, 13.358, 15.575], [8.978, 6.086, 17.234], [5.995, 3.063, 17.305], [11.857, 15.245, 17.231], [8.925, 12.122, 17.171], [11.848, 9.093, 17.261], [8.658, 8.784, 17.279], [11.629, 5.686, 17.274], [11.588, 17.901, 17.234], [8.594, 14.969, 17.226], [11.581, 11.852, 17.152], [9.032, 9.187, 19.668], [11.964, 6.14, 19.668], [9.032, 3.092, 19.668], [9.032, 15.281, 19.668], [11.964, 12.234, 19.668], [11.466, 8.669, 19.668], [8.533, 5.621, 19.668], [14.398, 17.81, 19.668], [11.466, 14.763, 19.668], [8.533, 11.716, 19.668], [7.566, 7.663, 21.093], [10.498, 4.616, 21.093], [10.498, 16.805, 21.093], [13.43, 13.758, 21.093], [10.498, 10.71, 21.093], [9.999, 7.145, 21.093], [7.067, 4.098, 21.093], [12.932, 16.287, 21.093], [9.999, 13.24, 21.093], [12.932, 10.192, 21.093], [10.498, 7.663, 23.45], [7.566, 4.616, 23.45], [13.43, 16.805, 23.45], [10.498, 13.758, 23.45], [7.566, 10.71, 23.45], [9.999, 10.192, 23.45], [7.067, 7.145, 23.45], [9.999, 4.098, 23.45], [9.999, 16.287, 23.45], [12.932, 13.24, 23.45], [9.032, 6.14, 24.874], [6.1, 3.092, 24.874], [11.964, 15.281, 24.874], [9.032, 12.234, 24.874], [11.964, 9.187, 24.874], [8.533, 8.669, 24.874], [11.466, 5.621, 24.874], [11.466, 17.81, 24.874], [8.533, 14.763, 24.874], [11.466, 11.716, 24.874]]}, "structure_relaxed_by_DFT": {"cell_angstrom": [[5.864, 0.0, 0.0], [2.932, 15.236, 0.0], [0.0, 0.0, 30.374]], "elements": ["B", "B", "B", "B", "B", "B", "B", "B", "B", "La", "La", "La", "B", "B", "B", "B", "B", "B", "B", "B", "B", "B", "B", "B", "B", "B", "B", "B", "B", "B", "La", "La", "La", "B", "B", "B", "B", "B", "B", "B", "B", "B", "B", "B", "B", "B", "B", "B", "B", "B", "B", "La", "La", "La", "B", "B", "B", "B", "B", "B", "B", "B", "B", "B", "B", "B", "B", "B", "B", "B", "B", "B", "La", "La", "La", "B", "B", "B", "B", "B", "B", "B", "B", "B", "Ga", "Ga", "Ga", "Ga", "Ga", "Ga", "Ga", "Ga", "Ga", "Ga", "Ga", "Ga", "Ga", "Ga", "Ga", "Ga", "Ga", "Ga", "Ga", "Ga", "Ga", "Ga", "Ga", "Ga", "Ga", "Ga", "Ga", "Ga", "Ga", "Ga", "Ga", "Ga", "Ga", "Ga", "Ga", "Ga", "Ga", "Ga", "Ga", "Ga", "Ga", "Ga", "Ga", "Ga", "Ga", "Ga", "Ga", "Ga", "Ga", "Ga", "Ga", "Ga", "Ga", "Ga", "Ga", "Ga", "Ga", "Ga", "Ga", "Ga"], "positions_angstrom": [[3.741, 4.613, 5.5], [6.673, 9.692, 5.5], [3.741, 14.77, 5.5], [5.865, 0.933, 5.501], [2.933, 6.012, 5.501], [5.865, 11.091, 5.501], [2.125, 4.612, 5.502], [5.057, 9.691, 5.502], [7.989, 14.77, 5.502], [2.932, 1.693, 5.956], [5.864, 6.772, 5.956], [2.932, 11.85, 5.956], [4.993, 3.889, 6.272], [2.061, 8.968, 6.272], [4.993, 14.047, 6.272], [5.864, 2.379, 6.272], [2.932, 7.458, 6.272], [5.864, 12.537, 6.272], [0.872, 3.889, 6.273], [3.804, 8.968, 6.273], [6.736, 14.047, 6.273], [0.881, 2.876, 7.732], [3.814, 7.955, 7.732], [6.746, 13.034, 7.732], [5.864, 4.404, 7.731], [2.932, 9.483, 7.731], [5.864, 14.561, 7.731], [4.982, 2.877, 7.731], [2.05, 7.955, 7.731], [4.982, 13.034, 7.731], [2.934, 15.234, 8.316], [2.934, 5.076, 8.316], [5.866, 10.155, 8.316], [2.052, 2.201, 8.723], [4.984, 7.28, 8.723], [7.917, 12.358, 8.723], [2.932, 0.677, 8.723], [5.864, 5.756, 8.723], [2.932, 10.834, 8.723], [3.812, 2.201, 8.723], [6.744, 7.28, 8.723], [3.812, 12.358, 8.723], [3.813, 1.19, 10.168], [6.753, 6.259, 10.162], [3.815, 11.339, 10.164], [2.932, 2.717, 10.164], [5.865, 7.776, 10.16], [2.932, 12.87, 10.165], [2.05, 1.189, 10.162], [4.982, 6.258, 10.163], [7.915, 11.338, 10.161], [5.867, 3.389, 10.668], [2.933, 8.462, 10.639], [5.867, 13.549, 10.624], [4.981, 0.511, 11.153], [2.061, 5.593, 11.158], [4.982, 10.639, 11.132], [2.935, 4.07, 11.149], [5.865, 9.122, 11.12], [2.93, 14.232, 11.133], [0.881, 0.51, 11.143], [3.815, 5.593, 11.164], [6.75, 10.635, 11.124], [3.82, 4.548, 12.608], [6.752, 9.617, 12.562], [3.815, 14.724, 12.583], [5.875, 1.027, 12.594], [2.94, 6.1, 12.646], [5.873, 11.132, 12.574], [2.051, 4.556, 12.603], [4.994, 9.61, 12.57], [7.929, 14.733, 12.606], [2.92, 1.673, 12.95], [5.88, 6.675, 12.903], [2.946, 11.881, 12.977], [5.013, 3.905, 13.634], [2.105, 9.054, 13.568], [4.995, 13.99, 13.53], [5.906, 2.357, 13.639], [2.917, 7.486, 13.665], [5.879, 12.569, 13.358], [0.868, 3.908, 13.628], [3.789, 9.06, 13.605], [6.735, 13.997, 13.53], [10.265, 7.644, 15.508], [7.465, 4.575, 15.556], [13.379, 16.946, 15.594], [10.209, 13.835, 15.593], [7.27, 10.364, 15.423], [10.255, 10.286, 15.489], [7.361, 7.41, 15.575], [10.108, 4.397, 15.607], [10.011, 16.608, 15.597], [13.069, 13.443, 15.589], [8.952, 6.086, 17.32], [5.993, 3.122, 17.343], [11.804, 15.247, 17.254], [8.835, 11.91, 17.114], [11.864, 9.078, 17.332], [8.73, 8.921, 17.306], [11.68, 5.827, 17.244], [11.59, 17.957, 17.256], [8.579, 15.016, 17.287], [11.56, 11.98, 17.204], [9.03, 9.184, 19.718], [11.962, 6.137, 19.718], [9.03, 3.089, 19.718], [9.03, 15.278, 19.718], [11.962, 12.231, 19.718], [11.463, 8.666, 19.718], [8.531, 5.619, 19.718], [14.396, 17.808, 19.718], [11.463, 14.76, 19.718], [8.531, 11.713, 19.718], [7.564, 7.66, 21.142], [10.496, 4.613, 21.142], [10.496, 16.802, 21.142], [13.428, 13.755, 21.142], [10.496, 10.708, 21.142], [9.997, 7.142, 21.142], [7.065, 4.095, 21.142], [12.93, 16.284, 21.142], [9.997, 13.237, 21.142], [12.93, 10.189, 21.142], [10.496, 7.66, 23.5], [7.564, 4.613, 23.5], [13.428, 16.802, 23.5], [10.496, 13.755, 23.5], [7.564, 10.708, 23.5], [9.997, 10.189, 23.5], [7.065, 7.142, 23.5], [9.997, 4.095, 23.5], [9.997, 16.284, 23.5], [12.93, 13.237, 23.5], [9.03, 6.137, 24.924], [6.098, 3.089, 24.924], [11.962, 15.278, 24.924], [9.03, 12.231, 24.924], [11.962, 9.184, 24.924], [8.531, 8.666, 24.924], [11.463, 5.618, 24.924], [11.463, 17.808, 24.924], [8.531, 14.76, 24.924], [11.463, 11.713, 24.924]]}, "notes_on_the_results": {"warnings": ["The ceramic's top, from which the height is taken, is at its highest B, and 0.28 Å above the bare face's. Of the atoms in its outer 1 Å, 8 of 18 B have risen by 0.14 to 0.28 Å. The rest have kept their heights within 0.1 Å.", "Ga(010) is a costly face of α-Ga (1.32 J/m², against 0.75 for (100) by the same method), so it overstates how strongly gallium can hold."]}, "run_times": ["search of a film's placings with PET-MAD (144 atoms): 100 s on 16 vCPUs (AMD EPYC).", "r²SCAN+rVV10 relaxation of a slab, 5 runs (60 to 144 atoms): 51 to 721 s each on 16 vCPUs (AMD EPYC, Intel Xeon)."]}